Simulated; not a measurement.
{"formula": "C7H10N2O6", "space_group": "C2/c", "property": "spin–orbit splittings at the band edges", "method": {"name": "r²SCAN with spin–orbit coupling", "program": "dft", "known_error": "In our tests on 11 semiconductors with no atom heavier than tellurium, r²SCAN's split-off energies were typically 5% under the measured ones (in Carrier and Wei, arXiv:cond-mat/0403409), while its gaps are usually too narrow, and its spin splittings have had only one test against measurement (Sakano et al., arXiv:1205.3005)."}, "notes": ["The bands, and so the gap, were made self-consistent with spin–orbit coupling, with no atom moved.", "The crystal has an inversion, which with time reversal keeps every level twofold, so no band's spins are split.", "Coordinates of k are in the reciprocal axes of the conventional cell.", "The remaining notes are on the crystal's structure and ground state.", "In a crystal of molecules, the gap in r²SCAN+rVV10 was typically 35 to 45% narrower than by G₀W₀ in our tests."], "values": {"r²SCAN_gap_without_the_coupling_eV": 5.15, "r²SCAN_gap_with_the_coupling_eV": 5.15, "valence_top_at": "Γ", "conduction_bottom_at": "near k = (0.92, 0.22, 0.07)", "valence_spin_splitting_meV": 0, "valence_spin_splitting_coefficient_α_eV_Å": 0, "conduction_spin_splitting_meV": 0, "conduction_spin_splitting_coefficient_α_eV_Å": 0}, "structure": {"cell": {"a": 14.577, "b": 4.711, "c": 12.981, "beta": 114.82}, "sites": [["C", "4e", 0, 0.0741, 0.25], ["C", "8f", 0.0884, 0.1071, 0.7587], ["C", "8f", 0.1451, 0.3865, 0.0335], ["C", "8f", 0.2336, 0.2875, 0.1384], ["H", "8f", 0.0091, 0.2745, 0.9345], ["H", "8f", 0.0208, 0.2108, 0.3245], ["H", "8f", 0.1823, 0.1005, 0.4029], ["H", "8f", 0.2137, 0.3088, 0.2103], ["H", "8f", 0.2452, 0.0614, 0.1283], ["O", "8f", 0.0651, 0.2296, 0.0119], ["O", "8f", 0.0803, 0.2957, 0.6881], ["O", "8f", 0.1498, 0.4145, 0.4757], ["N", "8f", 0.1771, -0.0512, 0.3449]], "relaxed_in": "r²SCAN+rVV10", "starting_structure": "a measured one from the Crystallography Open Database"}, "ground_state": {"method": "r²SCAN+rVV10", "program": "dft", "energy_above_hull_meV_per_atom": 139, "magnetic_order": "none"}, "notes_on_the_results": {"notes": ["Without the coupling, neither edge is a threefold level that lies clear of the other bands, so no split-off energy is given.", "The remaining notes are on the crystal's structure and ground state.", "Its volume ends 9% smaller and its cell's c ends 9% shorter than in the measured structure from which it began. The calculation leaves out thermal and zero-point expansion."]}, "run_times": {"this_property": ["r²SCAN single point, 2 runs (50 atoms): 7 s (25 k-points) and 22 s (120 k-points) on 16 vCPUs (Intel Xeon).", "r²SCAN single point with band energies, 2 runs (50 atoms, 25 k-points): 8 s (bands at 14 k-points) and 16 s (bands at 64 k-points) on 16 vCPUs (Intel Xeon).", "r²SCAN+SOC single point with band energies (50 atoms, 25 k-points, with a search for the band edges over many further k-points): 30 s on 16 vCPUs (Intel Xeon).", "Together these used 22 vCPU-minutes."]}}